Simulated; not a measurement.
{"formula": "RhPd8Ag2", "space_group": "C2/m", "property": "orbital make-up of the electronic states", "method": {"name": "r²SCAN, with Löwdin's projections of the states", "program": "our DFT code", "known_error": "In our tests on 61 crystals, our DFT code and VASP agreed within 0.05 eV on a centre and 1 point on a share nine times in ten, but another choice of orbitals often changes a share by 10 to 60% of itself, and typically moves a centre by 0.1 eV, or by 0.3 for an early metal's d and 0.7 for a metal's p."}, "notes": ["Our DFT code projects the states on free atoms' orbitals, made orthogonal by Löwdin's method, and our own script averages over energy, so counts and shares are approximate.", "A shell's centre is the mean energy of the middle 80% of its filled states, over all its element's atoms, and its marks are the means around their 10% and 90% points. Its count includes its share of the bonds, so a formally empty shell has one too.", "Energies are from the Fermi level, and states are counted down to −12 eV. A shell may have gaps between its marks, so its centre is a mean and needn't be a level. Weight in a distant band can pull a mark far out, and the centre too.", "Densities of states are of both spins, and are converged to about 5%, except beside narrow peaks and in dips. Those at the Fermi level are averaged over about 0.1 eV, so beside a steep edge they take in its tail.", "The rest of the states lies in shells that aren't named, such as most elements' outer s, or in no orbital, as between the atoms. Most metals' empty p shells aren't projected on, so their neighbours' counts and shares take in part of that weight.", "The remaining notes are on the crystal's structure and ground state.", "r²SCAN can give a metal moments that are too large, or that the real one lacks, and can choose the wrong order."], "caution": "The crystal's structure or ground state is in some doubt; see the notes after the results.", "values": {"filled_shells": {"Rh 4d": {"electrons_per_atom": 8.1, "centre_eV": -2.52, "lower_mark_eV": -4.7, "upper_mark_eV": -0.4}, "Pd 4d": {"electrons_per_atom": 9.3, "centre_eV": -2.47, "lower_mark_eV": -4.7, "upper_mark_eV": -0.6}, "Ag 4d": {"electrons_per_atom": 9.8, "centre_eV": -4.28, "lower_mark_eV": -5.4, "upper_mark_eV": -2.1}}, "states_at_the_fermi_level_per_eV_per_atom": 1.0, "mean_states_per_eV_per_atom_in_ranges_from_the_fermi_level": {"−1.5 to 0 eV": 1.64, "−0.3 to 0 eV": 1.25, "0 to 0.3 eV": 0.81, "0 to 1.5 eV": 0.45}, "shares_at_the_fermi_level_percent": {"Pd 4d": 71, "Rh 4d": 18, "Ag 4d": 2, "the rest": 9}, "states_at_the_fermi_level_per_eV_per_atom_of_its_element": {"Rh 4d": 2.02, "Pd 4d": 0.97, "Ag 4d": 0.12}}, "structure": {"cell": {"a": 14.221, "b": 3.928, "c": 6.233, "beta": 105.18}, "sites": [["Rh", "2a", 0, 0, 0], ["Pd", "4i", 0.0879, 0, 0.447], ["Pd", "4i", 0.1798, 0, 0.9089], ["Pd", "4i", 0.367, 0, 0.8272], ["Pd", "4i", 0.4559, 0, 0.2729], ["Ag", "4i", 0.2736, 0, 0.3635]], "relaxed_in": "r²SCAN", "starting_structure": "a calculated one from the Alexandria database"}, "ground_state": {"method": "r²SCAN", "program": "our DFT code", "energy_above_hull_meV_per_atom": 39, "magnetic_order": "ferromagnetic"}, "notes_on_the_results": {"notes": ["Within 1.5 eV of the Fermi level the density of states, per eV and atom and averaged over about 0.1 eV, is highest (1.83) at −0.50 eV. Within 1.5 eV of the Fermi level it is lowest (0.24) at the upper end of that range.", "The remaining notes are on the crystal's structure and ground state.", "The ground state leaves out spin–orbit coupling, which is strong on Rh, and can change or remove the moments, and with them the order and any gap."]}, "run_times": {"this_property": ["Our DFT code, r²SCAN single point with density of states (11 atoms, 600 k-points, 3,179-point k-mesh for the density of states, spin-polarised): 6.2 min on 16 vCPUs (Intel Xeon)."]}}